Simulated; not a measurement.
{"formula": "PbCo2(HPO3)3", "space_group": "Cm", "property": "a calculation that gave no result", "of": {"calculation": "piezoelectricity"}, "method": {"name": "piezoelectricity, for the crystal as relaxed in r²SCAN+U (U = 2.3 eV on Co)", "program": "dft"}, "notes": ["Perturbation theory here doesn't take r²SCAN+U with spin. So this calculation moves atoms for the vibrations and the Born charges, and takes the electronic permittivity from HSE06, or failing that from PBEsol. It also repeats the whole in PBEsol, for comparison.", "The remaining notes are on the crystal's structure and ground state.", "In our tests on oxides, the gap in r²SCAN with a U missed measured ones by 0.5 eV on average, and was about as often too wide as too narrow.", "r²SCAN+U can choose the wrong magnetic order, or give one to a crystal that really has none.", "With a U, an order of the d orbitals can distort a crystal far more than it really does."], "caution": "The crystal's structure or ground state is in some doubt; see the notes after the results.", "structure": {"cell": {"a": 9.234, "b": 5.329, "c": 9.027, "beta": 110.12}, "sites": [["Pb", "2a", 0, 0, 0], ["Co", "2a", 0.1275, 0, 0.3847], ["Co", "2a", 0.2406, 0, 0.7239], ["H", "2a", 0.4787, 0, 0.436], ["H", "2a", 0.5508, 0, 0.6505], ["H", "2a", 0.7778, 0, 0.3373], ["P", "2a", 0.4241, 0, 0.2713], ["P", "2a", 0.6064, 0, 0.8148], ["P", "2a", 0.8325, 0, 0.5021], ["O", "2a", 0.0087, 0, 0.5531], ["O", "2a", 0.2484, 0, 0.2227], ["O", "2a", 0.4686, 0, 0.8719], ["O", "4b", 0.205, 0.2645, 0.8712], ["O", "4b", 0.2681, 0.2604, 0.5511], ["O", "4b", 0.4892, 0.2399, 0.2245]], "relaxed_in": "r²SCAN+U (U = 2.3 eV on Co)", "starting_structure": "a measured one from the Crystallography Open Database"}, "ground_state": {"method": "r²SCAN+U", "program": "dft", "energy_above_hull_meV_per_atom": 14, "magnetic_order": "antiferromagnetic"}, "notes_on_the_results": {"notes": ["Under a small strain the magnetic atoms' orbitals changed their filling, so the response couldn't be followed.", "The remaining notes are on the crystal's structure and ground state.", "The crystal's structure is within 0.1 Å of space group R3m.", "The crystal's relaxation began in space group R3m with 18 atoms in the primitive cell, and didn't keep that symmetry.", "The lowest calculated mixture of competing phases rests on the fitted energy of Co, with which that metal's compounds are usually off by 0.1 eV for each of its atoms, and seldom by over 0.3. Alloys and other metal-rich compounds of Co are left out in r²SCAN+U, and one of them might lower the mixture."]}, "run_times": {"this_calculation": ["r²SCAN+U finite-difference Γ-point phonons with their ground state (36 atoms, 24 k-points, spin-polarised): 35 min on 16 vCPUs (AMD EPYC).", "r²SCAN+U single point with Berry-phase polarisation, 73 runs (36 atoms, 75 k-points, spin-polarised): 32 s to 1.8 min each on 16 vCPUs, summing to 81 min.", "HSE06 single point (36 atoms, 9 k-points, spin-polarised): 4.7 min on 16 vCPUs (AMD EPYC).", "HSE06 DFPT permittivity and Born charges with their ground state (36 atoms, 9 k-points, further k-points of its own for the field's response, spin-polarised): 3.7 min on 32 vCPUs (AMD EPYC).", "Together these used 34 vCPU-hours."]}}